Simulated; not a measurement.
{"material": "ZrO2 with Ga on 6.25% of the cation sites and compensating vacancies on 1.56% of the O sites, as a (001) film at +2% biaxial strain", "wanted": "its permittivity, stiffness and piezoelectric constants", "series": ["Fluorite oxides with 2 Ga on cation sites and 1 anion vacancy, in a cell of 32 formula units, as a (001) film at +2% strain: the host changes", "ZrO2 with 2 X on cation sites and 1 anion vacancy, in a cell of 32 formula units, as a (001) film at +2% strain: the element X changes", "ZrO2 with 2 Ga on cation sites and 1 anion vacancy, in a cell of 32 formula units, as a (001) film: the strain changes", "ZrO2 with 2n Ga on cation sites and n anion vacancies, in a cell of 32 formula units, as a (001) film at +2% strain: the number n changes"], "method": "Plane-wave PAW DFT in our DFT code, at 0 K, in a neutral periodic cell of 32 formula units, Zr30Ga2O63, with a smooth cutoff centred at 570 eV (510 in HSE06). Structures were searched with the learned potential PET-MAD, and relaxed on the forces of r²SCAN+rVV10. The cations are in one fixed quasi-random arrangement. Vacancies and guest anions are on the lowest sites that a search of each stress-free phase found. The search for the tetragonal phase leans against forms in which Hf and Zr lose their eighth bond, so such a form can lie lower. The film is a bulk cell with no surfaces, whose plane is held at this strain from the same composition's stress-free polar phase (positive is tensile). It can stretch and shear out of that plane. The other phases are clamped to that plane, each in the lowest of the orientations that fit it best. One that wasn't found may last in an orientation that fits less well. Values in r²SCAN, PBEsol and LDA are each relaxed again in that functional, on its own lattice. Gaps are between the last filled and the first empty level on four k-points that include Γ, after a search for lower electronic states, and HSE06's are on the r²SCAN+rVV10 structures. Optical permittivities and Born charges are by perturbation theory, on k-points that our DFT code refines. The ions' harmonic response, the stiffness and the Berry phases are by finite differences on the k-point (¼, ¼, ¼).", "definitions": "Permittivities are relative and at fixed strain, stiffnesses are at fixed field, and piezoelectric constants are the proper ones. All are those of one domain, with no part from moving walls, hopping defects or a change of phase. Axes 1, 2 and 3 are x, y and z, which lie along or near each cell's a, b and c. In the polar phase a is the long axis, and c points along the polarisation as counted from the fluorite structure. The tetragonal phase has a cell like the fluorite's, and its fourfold axis is that of its largest shift, which is usually a. d33f is along the normal of the film, with the plane across it clamped. A mean is a third of the trace. Stiffnesses are the slopes of the stress in the strained state, and C13 is that of σ3. The effective polar frequency is that at which one vibration with all the Born charges' strength would give the ions' part of the permittivity. The shifts are means along axis 3, for a field or a strain along it, and linearity is tested only there. Coordinations are Hoppe's effective ones.", "known_errors": ["Mean errors of r²SCAN+rVV10 against measurements at room temperature, with marks that were set beforehand: monoclinic and polar fluorites' static permittivity, 17% on 4 values (mark 25%); bulk yttria-stabilised zirconia's static permittivity, 21% on 4 values (mark 20%) and 44% on 1 change with doping, which misses; doped tetragonal and cubic films' static permittivity, 41% on 6 values (mark 25%), which misses; yttria-stabilised zirconia's optical permittivity, 9% on 1 value (mark 10%).", "For HfO2 and its alloys alone, the sizes were off by these amounts: static permittivity −31 to +145% (8 values).", "For ZrO2 and its alloys alone, the sizes were off by these amounts: static permittivity −11 to +27% (6 values); optical permittivity +9% (1 value).", "Laboratories differ by up to about half on these permittivities. Stiffnesses, piezoelectric constants, strained films and uncompensated vacancies weren't checked against measurements.", "Against denser k-meshes, in one or two doped cells, the semilocal permittivities, stiffnesses and e33 moved by 0.2% at most, and the shears' e by under 2%, but the one k-point splits tetragonal HfO2's two equal principal values by up to 6%.", "In 16 polar cells VASP, along our DFT code's patterns of shifts, differed on average by 2.9% in the ions' part of ε33, 3.7% in e33 and 0.6% in C33.", "In 3 doped hafnias, the standard deviation between two or three quasi-random arrangements was 0 to 2% in the monoclinic phase's mean static permittivity, 1 to 5% in the polar one's, 18 to 39% in the tetragonal one's and 7 to 43% in e33.", "In 5 doped zirconias, the standard deviation between two or three quasi-random arrangements was 0 to 1% in the monoclinic phase's mean static permittivity, 1 to 10% in the polar one's, 2 to 7% in the tetragonal one's and 3 to 32% in e33."], "doubts": ["Some of these results are doubtful; see the notes after them."], "phases": {"polar orthorhombic (Pca2₁)": {"mean_static_permittivity": {"r²SCAN+rVV10": 29.8, "r²SCAN": 31.1, "PBEsol": 30.9, "LDA": 29.1}, "static_permittivity_normal_to_the_film": {"r²SCAN+rVV10": 35.1, "r²SCAN": 36.4, "PBEsol": 35.2, "LDA": 34.2}, "static_permittivity_11_22_33": {"r²SCAN+rVV10": [21.6, 32.6, 35.1], "r²SCAN": [21.9, 35.0, 36.4], "PBEsol": [23.2, 34.3, 35.2], "LDA": [22.2, 31.0, 34.2]}, "mean_optical_permittivity": {"r²SCAN+rVV10": 4.96, "r²SCAN": 4.93, "PBEsol": 5.42, "LDA": 5.41}, "e33_C_per_m2": {"r²SCAN+rVV10": -1.81, "r²SCAN": -1.76, "PBEsol": -1.8, "LDA": -1.96}, "e31_C_per_m2": {"r²SCAN+rVV10": -2.31, "r²SCAN": -2.69, "PBEsol": -2.32, "LDA": -1.68}, "e32_C_per_m2": {"r²SCAN+rVV10": -1.92, "r²SCAN": -1.98, "PBEsol": -1.9, "LDA": -1.82}, "e15_C_per_m2": {"r²SCAN+rVV10": -0.42, "r²SCAN": -0.51, "PBEsol": -0.47, "LDA": -0.35}, "e24_C_per_m2": {"r²SCAN+rVV10": 0.84, "r²SCAN": 0.79, "PBEsol": 0.85, "LDA": 0.91}, "d33f_pm_per_V": {"r²SCAN+rVV10": -5.24, "r²SCAN": -5.19, "PBEsol": -5.46, "LDA": -5.74}, "C11_C22_C33_GPa": {"r²SCAN+rVV10": [232, 349, 355], "r²SCAN": [198, 342, 351], "PBEsol": [229, 334, 340], "LDA": [274, 356, 354]}, "C23_C13_C12_GPa": {"r²SCAN+rVV10": [117, 78, 70], "r²SCAN": [113, 65, 56], "PBEsol": [113, 79, 70], "LDA": [121, 98, 90]}, "C44_C55_C66_GPa": {"r²SCAN+rVV10": [69, 41, 74], "r²SCAN": [67, 27, 67], "PBEsol": [65, 39, 73], "LDA": [69, 51, 83]}, "gap_eV": {"r²SCAN+rVV10": 3.92, "r²SCAN": 3.97, "PBEsol": 3.5, "LDA": 3.49, "HSE06": 5.03}, "lattice_constants_A": {"r²SCAN+rVV10": [5.366, 5.152, 5.021], "r²SCAN": [5.386, 5.163, 5.037], "PBEsol": [5.352, 5.142, 5.009], "LDA": [5.301, 5.107, 4.965]}, "what_explains_them_in_r²SCAN+rVV10": {"angles_deg": [90.3, 89.9, 90.0], "volume_per_cation_site_A3": 34.7, "density_g_per_cm3": 5.808, "by_element": {"Ga": {"coordination": 4.6, "bond_A": 1.944, "bader_charge_e": 1.99, "mean_born_charge_e": 3.46, "shift_against_O_pm_per_MV_per_cm": 1.19, "shift_against_O_pm_per_percent_of_strain": -1.28}, "Zr": {"coordination": 6.3, "bond_A": 2.145, "bader_charge_e": 2.69, "mean_born_charge_e": 5.33, "shift_against_O_pm_per_MV_per_cm": 1.39, "shift_against_O_pm_per_percent_of_strain": -1.27}, "O": {"coordination": 3.2, "bond_A": 2.133, "bader_charge_e": -1.34, "mean_born_charge_e": -2.65}}, "mean_stress_in_the_plane_GPa": 7.2, "anions'_mean_polar_shift_A": 0.214, "vacancies'_and_guest_anions'_sites": [{"what": "anion vacancy", "bonded_sites": ["Ga", "Zr", "Zr"], "nearest_dopant_A": 2.2}], "effective_polar_frequency_per_cm": 267, "ions'_part_of_the_permittivity_33": {"linear": 30.2, "between fields of ±1 MV/cm": 30.6}, "with_the_ions_clamped": {"e33_C_per_m2": 0.52, "C33_GPa": 407}, "ions'_part_of_e33_C_per_m2": {"linear": -2.33, "between strains of ±0.5%": -2.34}}}, "tetragonal (P4₂/nmc)": {"not_found": "It distorted past our own limits for counting it as that phase. It ended 0.48 Å rms from the pure tetragonal phase, with 0 atoms over 0.7 Å from its sites, and 17% of the way to the antipolar phase."}, "monoclinic (P2₁/c)": {"orientation": "It has its long axis (when stress-free) in the film's plane and its twofold axis in the film's plane.", "mean_static_permittivity": {"r²SCAN+rVV10": 19.4, "r²SCAN": 19.8, "PBEsol": 20.3, "LDA": 19.2}, "static_permittivity_normal_to_the_film": {"r²SCAN+rVV10": 21.8, "r²SCAN": 22.1, "PBEsol": 22.7, "LDA": 21.5}, "static_permittivity's_principal_values": {"r²SCAN+rVV10": [16.5, 19.8, 22.0], "r²SCAN": [16.8, 20.1, 22.4], "PBEsol": [17.3, 20.6, 22.8], "LDA": [16.4, 19.7, 21.6]}, "mean_optical_permittivity": {"r²SCAN+rVV10": 4.79, "r²SCAN": 4.76, "PBEsol": 5.21, "LDA": 5.2}, "gap_eV": {"r²SCAN+rVV10": 4.16, "r²SCAN": 4.21, "PBEsol": 3.59, "LDA": 3.56, "HSE06": 5.25}, "lattice_constants_A": {"r²SCAN+rVV10": [5.366, 5.152, 5.143], "r²SCAN": [5.386, 5.163, 5.156], "PBEsol": [5.352, 5.142, 5.137], "LDA": [5.301, 5.107, 5.098]}, "what_explains_them_in_r²SCAN+rVV10": {"angles_deg": [90.2, 99.3, 90.0], "volume_per_cation_site_A3": 35.08, "density_g_per_cm3": 5.746, "by_element": {"Ga": {"coordination": 5.0, "bond_A": 1.974, "bader_charge_e": 1.99, "mean_born_charge_e": 3.49, "shift_against_O_pm_per_MV_per_cm": 0.63}, "Zr": {"coordination": 6.5, "bond_A": 2.133, "bader_charge_e": 2.68, "mean_born_charge_e": 5.26, "shift_against_O_pm_per_MV_per_cm": 0.67}, "O": {"coordination": 3.3, "bond_A": 2.126, "bader_charge_e": -1.34, "mean_born_charge_e": -2.61}}, "mean_stress_in_the_plane_GPa": 0.5, "vacancies'_and_guest_anions'_sites": [{"what": "anion vacancy", "bonded_sites": ["Ga", "Zr", "Zr"], "nearest_dopant_A": 2.1}], "effective_polar_frequency_per_cm": 345, "ions'_part_of_the_permittivity_33": {"linear": 16.9, "between fields of ±1 MV/cm": 16.9}}}}, "changes": {"from": "ZrO2 with Ga on 6.25% of the cation sites and compensating vacancies on 1.56% of the O sites, as a (001) film at 0% biaxial strain", "the polar phase's static permittivity normal to the film": {"r²SCAN+rVV10": -0.4, "r²SCAN": 0.3, "PBEsol": -0.7, "LDA": -1.7, "methods_agree_on_the_sign": "too close to tell"}, "the polar phase's e33, in C/m²": {"r²SCAN+rVV10": -0.53, "r²SCAN": -0.65, "PBEsol": -0.6, "LDA": -0.64, "methods_agree_on_the_sign": "yes"}, "the polar phase's d33 with its plane clamped, in pm/V": {"r²SCAN+rVV10": -1.85, "r²SCAN": -2.22, "PBEsol": -2.14, "LDA": -2.24, "methods_agree_on_the_sign": "yes"}}, "r²SCAN+rVV10_structure_of_the_polar_phase": {"cell_A": [[10.733, 0.0, 0.0], [0.0, 10.303, 0.0], [0.012, -0.057, 10.042]], "fractional_positions": {"Ga": "0.0000 0.0011 0.9932; 0.7708 0.5057 0.7339", "Zr": "0.9875 0.9943 0.5002; 0.0114 0.7620 0.7566; 0.0165 0.7639 0.2426; 0.9772 0.4949 0.9948; 0.9892 0.4963 0.4979; 0.0052 0.2534 0.7505; 0.0161 0.2545 0.2503; 0.7638 0.9910 0.7545; 0.7612 0.9848 0.2588; 0.7336 0.7439 0.9838; 0.7359 0.7552 0.5034; 0.7662 0.4929 0.2537; 0.7263 0.2749 0.9829; 0.7416 0.2631 0.5088; 0.4924 0.9926 0.0018; 0.4868 0.9922 0.5033; 0.5096 0.7513 0.7489; 0.5180 0.7524 0.2496; 0.4771 0.4902 0.0048; 0.4873 0.4928 0.5033; 0.5079 0.2527 0.7465; 0.5226 0.2550 0.2547; 0.2630 0.9927 0.7558; 0.2698 0.9930 0.2511; 0.2389 0.7531 0.0009; 0.2335 0.7574 0.5018; 0.2586 0.4948 0.7501; 0.2635 0.4887 0.2557; 0.2312 0.2525 0.0021; 0.2371 0.2567 0.5039", "O": "0.8553 0.8555 0.8707; 0.8901 0.8630 0.6231; 0.8597 0.8550 0.3718; 0.9077 0.9089 0.1242; 0.9257 0.6033 0.8292; 0.8199 0.5939 0.5742; 0.9334 0.5957 0.3229; 0.8189 0.5971 0.0825; 0.8387 0.3817 0.8609; 0.8970 0.3587 0.6171; 0.8634 0.3606 0.3708; 0.8843 0.3447 0.1130; 0.9130 0.1097 0.8675; 0.8281 0.1029 0.5946; 0.9264 0.0971 0.3302; 0.6066 0.8816 0.8738; 0.6399 0.8929 0.6249; 0.6136 0.8908 0.3737; 0.6552 0.8806 0.1222; 0.6751 0.6420 0.8177; 0.5665 0.6609 0.5705; 0.6811 0.6532 0.3285; 0.5665 0.6530 0.0732; 0.5863 0.3703 0.8880; 0.6458 0.3963 0.6378; 0.6143 0.3879 0.3817; 0.6371 0.3937 0.1281; 0.6718 0.1481 0.8300; 0.5737 0.1583 0.5754; 0.6874 0.1537 0.3335; 0.5992 0.1408 0.0894; 0.3585 0.8596 0.8774; 0.3887 0.8611 0.6273; 0.3622 0.8592 0.3771; 0.4041 0.8629 0.1264; 0.4242 0.5945 0.8299; 0.3201 0.5959 0.5773; 0.4325 0.5906 0.3251; 0.3150 0.5907 0.0815; 0.3440 0.3635 0.8776; 0.3896 0.3630 0.6279; 0.3635 0.3582 0.3796; 0.3904 0.3525 0.1287; 0.4277 0.0952 0.8334; 0.3254 0.0981 0.5836; 0.4355 0.0944 0.3293; 0.3274 0.0951 0.0786; 0.1065 0.8974 0.8864; 0.1399 0.8911 0.6304; 0.1096 0.8900 0.3788; 0.1607 0.8724 0.1378; 0.1764 0.6583 0.8268; 0.0694 0.6566 0.5807; 0.1787 0.6529 0.3292; 0.0637 0.6572 0.0716; 0.0950 0.3853 0.8751; 0.1403 0.3886 0.6264; 0.1136 0.3877 0.3765; 0.1377 0.3864 0.1264; 0.1740 0.1539 0.8281; 0.0725 0.1512 0.5828; 0.1812 0.1529 0.3319; 0.0719 0.1428 0.0844"}}, "notes_on_the_results": {"doubts": ["In r²SCAN the polar cell lies 27% of the way from the pure phase to the tetragonal phase, so its piezoelectric constants can be far from an undistorted one's.", "The polar phase's softest strain has a modulus of 37 GPa in r²SCAN+rVV10, 24 GPa in r²SCAN, 36 GPa in PBEsol and 46 GPa in LDA, so the constants d that involve it are uncertain."]}, "run_times": ["one phase's search with PET-MAD, and its r²SCAN+rVV10 relaxations in our DFT code, 3 runs (95 atoms): 657 to 851 s each on 4 vCPUs (AMD EPYC).", "one phase's search with PET-MAD, and its r²SCAN+rVV10 relaxations in our DFT code, 3 runs (95 atoms): 830 to 1,547 s each on 8 vCPUs (AMD EPYC).", "one phase's r²SCAN+rVV10 relaxations in our DFT code as a clamped film, with starts and steps from PET-MAD, 3 runs (95 atoms): 129 to 228 s each on 8 vCPUs (AMD EPYC, Intel Xeon).", "r²SCAN+rVV10 relaxations and responses to fields and strains, for 2 phases, in our DFT code (95 atoms): 3,375 s on 16 vCPUs (Intel Xeon).", "the phases relaxed again in r²SCAN, in our DFT code, with steps from PET-MAD (95 atoms): 125 s on 8 vCPUs (AMD EPYC).", "r²SCAN relaxations and responses to fields and strains, for 2 phases, in our DFT code (95 atoms): 849 s on 16 vCPUs (AMD EPYC).", "the phases relaxed again in PBEsol, in our DFT code, with steps from PET-MAD (95 atoms): 92 s on 8 vCPUs (AMD EPYC).", "PBEsol relaxations and responses to fields and strains, for 2 phases, in our DFT code (95 atoms): 813 s on 16 vCPUs (AMD EPYC).", "the phases relaxed again in LDA, in our DFT code, with steps from PET-MAD (95 atoms): 499 s on 8 vCPUs (Intel Xeon).", "LDA relaxations and responses to fields and strains, for 2 phases, in our DFT code (95 atoms): 1,329 s on 16 vCPUs (Intel Xeon).", "HSE06 single points in our DFT code, with a search for lower electronic states (95 atoms): 802 s on 16 vCPUs (Intel Xeon)."]}